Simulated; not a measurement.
{"formula": "Cu3Se2Cl", "space_group": "Cc", "property": "orbital make-up of the electronic states", "method": {"name": "r²SCAN, with Löwdin's projections of the states", "program": "our DFT code", "known_error": "In our tests on 61 crystals, our DFT code and VASP agreed within 0.05 eV on a centre and 1 point on a share nine times in ten, but another choice of orbitals often changes a share by 10 to 60% of itself, and typically moves a centre by 0.1 eV, or by 0.3 for an early metal's d and 0.7 for a metal's p."}, "notes": ["Our DFT code projects the states on free atoms' orbitals, made orthogonal by Löwdin's method, and our own script averages over energy, so counts and shares are approximate.", "A shell's centre is the mean energy of the middle 80% of its filled states, over all its element's atoms, and its marks are the means around their 10% and 90% points. Its count includes its share of the bonds, so a formally empty shell has one too.", "Energies are from the Fermi level, and states are counted down to −12 eV, or −17 for Se 4p and Cl 3p. A shell may have gaps between its marks, so its centre is a mean and needn't be a level. Weight in a distant band can pull a mark far out, and the centre too.", "Densities of states are of both spins, and are converged to about 5%, except beside narrow peaks and in dips. Those at the Fermi level are averaged over about 0.1 eV, so beside a steep edge they take in its tail.", "The rest of the states lies in shells that aren't named, such as most elements' outer s, or in no orbital, as between the atoms. Most metals' empty p shells aren't projected on, so their neighbours' counts and shares take in part of that weight.", "These states are calculated without spin–orbit coupling, which would split Se 4p.", "The remaining notes are on the crystal's structure and ground state.", "r²SCAN binds monovalent Cu in halides too weakly against divalent Cu and the metal, by 0.3 to 0.5 eV for each Cu atom in our tests against measurement. So it makes the real CuCl, CuBr and CuI unstable, and halides with less Cu too stable."], "values": {"filled_shells": {"Cu 3d": {"electrons_per_atom": 9.6, "centre_eV": -2.21, "lower_mark_eV": -4.0, "upper_mark_eV": -0.9}, "Se 4p": {"electrons_per_atom": 4.8, "centre_eV": -3.22, "lower_mark_eV": -5.2, "upper_mark_eV": -0.5}, "Cl 3p": {"electrons_per_atom": 5.6, "centre_eV": -4.83, "lower_mark_eV": -5.7, "upper_mark_eV": -1.5}}, "states_at_the_fermi_level_per_eV_per_atom": 0.64, "mean_states_per_eV_per_atom_in_ranges_from_the_fermi_level": {"−1.5 to 0 eV": 1.1, "−0.3 to 0 eV": 0.73, "0 to 0.3 eV": 0.54, "0 to 1.5 eV": 0.22}, "shares_at_the_fermi_level_percent": {"Se 4p": 50, "Cu 3d": 42, "Cl 3p": 4, "the rest": 5}, "states_at_the_fermi_level_per_eV_per_atom_of_its_element": {"Cu 3d": 0.53, "Se 4p": 0.95, "Cl 3p": 0.15}}, "structure": {"cell": {"a": 6.715, "b": 11.581, "c": 6.615, "beta": 109.75}, "sites": [["Cu", "4a", 0, 0.0867, 0], ["Cu", "4a", 0.0078, 0.2557, 0.5025], ["Cu", "4a", 0.022, 0.411, 0.0082], ["Se", "4a", 0.1341, 0.421, 0.3813], ["Se", "4a", 0.1363, 0.2469, 0.8776], ["Cl", "4a", 0.1383, 0.0828, 0.3814]], "relaxed_in": "r²SCAN", "starting_structure": "a calculated one from the Alexandria database"}, "ground_state": {"method": "r²SCAN", "program": "our DFT code", "energy_above_hull_meV_per_atom": 23, "magnetic_order": "none"}, "notes_on_the_results": {"notes": ["Within 1.5 eV of the Fermi level the density of states, per eV and atom and averaged over about 0.1 eV, is highest (1.53) at −1.40 eV. It stays above half of that from −2.58 to −0.28 eV, which reaches beyond those 1.5 eV. Within 1.5 eV of the Fermi level it is lowest (0.000) at the upper end of that range."]}, "run_times": {"this_property": ["Our DFT code, r²SCAN single point with density of states (12 atoms, 294 k-points, 1,584-point k-mesh for the density of states): 2.8 min on 16 vCPUs (Intel Xeon)."]}}